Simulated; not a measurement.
{"formula": "BaLa2S4", "space_group": "Pnma", "property": "Bader charges", "method": {"name": "r²SCAN+rVV10, with Bader's analysis of the density", "program": "our DFT code", "known_error": "In our tests on over 100 crystals, our DFT code's and VASP's mean charges of an element differed by 0.01 e in the median, and by about 0.3 e at most, in perchlorates, where our DFT code's match a calculation with all the electrons."}, "notes": ["Sites are numbered by element in the order of the structure's list, and are given only where an element's atoms differ by 0.05 e or more.", "A Bader charge is not an oxidation state: in a salt it's usually smaller, and in an alloy it also counts how the atoms share the space.", "Our own script averages the atoms' charges, and gives any maximum of the density on a bond between two like atoms of a non-metal or metalloid to those atoms.", "The remaining notes are on the crystal's structure and ground state.", "The gap in r²SCAN+rVV10 is typically 20 to 30% too narrow, by our tests."], "structure": {"cell": {"a": 11.976, "b": 4.318, "c": 14.998}, "sites": [["Ba", "4c", 0.236, 0.25, 0.1559], ["La", "4c", 0.3951, 0.25, 0.3995], ["La", "4c", 0.4379, 0.25, 0.8888], ["S", "4c", -0.0037, 0.25, 0.2815], ["S", "4c", 0.1503, 0.25, 0.5085], ["S", "4c", 0.2253, 0.25, 0.8116], ["S", "4c", 0.4406, 0.25, 0.5855]], "relaxed_in": "r²SCAN+rVV10", "starting_structure": "a calculated one from the Alexandria database"}, "values": {"mean_charges_e": {"Ba": 1.48, "La": 1.92, "S": -1.33}, "charges_of_unlike_sites_e": {"S1": -1.3, "S2": -1.38, "S3": -1.32, "S4": -1.31}, "mean_basin_volumes_Å3": {"Ba": 26.5, "La": 21.3, "S": 31.2}}, "ground_state": {"method": "r²SCAN+rVV10", "program": "our DFT code", "energy_above_hull_meV_per_atom": 0, "magnetic_order": "none"}, "run_times": {"this_property": ["Our DFT code, r²SCAN+rVV10 single point with Bader charges (28 atoms, 60 k-points): 31 s on 16 vCPUs (AMD EPYC)."]}}